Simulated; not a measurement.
{"formula": "Mg5Sn3", "space_group": "Cmmm", "property": "electric field gradients and quadrupole couplings", "method": {"name": "r²SCAN", "program": "dft", "known_error": "In our tests on 74 crystals, 83 quadrupole couplings of various elements lay typically 10% from the measured ones, and within 25% four times in five, though small ones can be far off."}, "notes": ["The gradients are for atoms at rest. Vzz is the tensor's principal value of largest size. A coupling is the size of eQVzz/h, for the isotope's tabulated quadrupole moment Q (Stone, IAEA, INDC(NDS)-0833, 2021). A site's number counts its element's sites in the structure's order.", "Spin–orbit coupling is left out, which can move the gradients at and beside Sn. In our tests it moved some heavy elements' by next to nothing, and Bi's in Bi₂Se₃ by over half.", "The remaining notes are on the crystal's structure and ground state.", "r²SCAN puts grey tin, the reference for Sn, about 0.1 eV per atom too far below white tin, the metal (against the real difference in Mehl et al., arXiv:2010.07168). So a metal's formation energy can be about 0.1 eV too high for each Sn atom, as our fit to measured intermetallics also finds, with a wide scatter. That changes its energy above the hull only where elemental Sn is a competing phase."], "caution": "Some of these results are doubtful; see the notes after them.", "values": {"sites": {"Mg1": {"Vzz_1e21_V_per_m2": 1.58, "asymmetry": 0.36, "Vzz_axis": "along a", "isotope": "25Mg", "quadrupole_coupling_size_MHz": 7.6, "highest_NQR_line_MHz": 2.23}, "Mg2": {"Vzz_1e21_V_per_m2": -0.39, "asymmetry": 0.96, "Vzz_axis": "towards a neighbouring Mg", "isotope": "25Mg", "quadrupole_coupling_size_MHz": 1.89, "highest_NQR_line_MHz": 0.504}, "Mg3": {"Vzz_1e21_V_per_m2": 1.3, "asymmetry": 0.25, "Vzz_axis": "along b", "isotope": "25Mg", "quadrupole_coupling_size_MHz": 6.24, "highest_NQR_line_MHz": 1.85}, "Sn1": {"Vzz_1e21_V_per_m2": -14.5, "asymmetry": 0.79}, "Sn2": {"Vzz_1e21_V_per_m2": 16.9, "asymmetry": 0.21}}}, "structure": {"cell": {"a": 7.881, "b": 10.293, "c": 4.64}, "sites": [["Mg", "2a", 0, 0, 0], ["Mg", "4e", 0.25, 0.25, 0], ["Mg", "4h", 0.2929, 0, 0.5], ["Sn", "2b", 0.5, 0, 0], ["Sn", "4j", 0, 0.182, 0.5]], "relaxed_in": "r²SCAN", "starting_structure": "a calculated one from the Alexandria database"}, "ground_state": {"method": "r²SCAN", "program": "dft", "energy_above_hull_meV_per_atom": 125, "magnetic_order": "none"}, "notes_on_the_results": {"notes": ["At Sn1 and Sn2, a coarser mesh of k-points may change the gradient by up to a quarter, or by 0.04 × 10²¹ V/m² where it is small.", "Where the asymmetry is near 1, Vzz's sign and axis say little."]}, "run_times": {"this_property": ["r²SCAN single point with electric field gradients, 2 runs (8 atoms): 12 s (2,112 k-points) and 15 s (960 k-points) on 16 vCPUs (AMD EPYC)."]}}